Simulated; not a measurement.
{"formula": "PdS2", "space_group": "Pbca", "property": "relaxed structure and ground state", "method": {"name": "vdW-DF2", "program": "VASP 6.6.1", "in_general": "The crystal is relaxed with density functional theory in VASP, a plane-wave PAW code, using vdW-DF2, a nonlocal van der Waals functional, with spin. DFT starts from a learned potential's guess (PET-MAD or PET-OMat) where that lies near the starting structure, and from the starting structure too where the guess goes far. A few collinear magnetic orders are tried wherever a moment survives, and the relaxation keeps the starting symmetry unless such an order lowers it. All this is at 0 K, for perfectly ordered crystals, without zero-point energy, spin–orbit coupling or a Hubbard U. VASP gives the energies, forces and stresses, and our own optimiser moves the atoms and the cell, with the stress corrected for the finite cutoff."}, "values": {"volume_Å3_per_atom": 22.23, "density_g_per_cm3": 4.25, "formation_energy_eV_per_atom": -0.303, "band_gap_eV": 0.18, "least_direct_gap_eV": 0.9, "magnetic_order": "none"}, "structure": {"cell": {"a": 5.681, "b": 5.766, "c": 8.144}, "sites": [["Pd", "4a", 0, 0, 0], ["S", "8c", 0.1035, 0.109, 0.4207]], "relaxed_in": "vdW-DF2", "starting_structure": "a measured one from the Crystallography Open Database", "before_relaxation": {"space_group": "Pbca", "cell": {"a": 5.46, "b": 5.541, "c": 7.531}, "sites": [["Pd", "4a", 0, 0, 0], ["S", "8c", 0.107, 0.112, 0.425]]}}, "measured": ["Measured at an unlisted temperature: a = 5.460 Å, b = 5.541 Å and c = 7.531 Å (Grønvold and Røst, Acta Crystallographica 10, 329, 1957; COD 2310589). The relaxed volume is 17.1% larger. In the measured cell, the relaxed fractional coordinates put every atom within 0.05 Å of its measured place."], "notes_on_the_results": {"notes": ["Relaxed PdS₂: space group Pbca, 12 atoms in the primitive cell, 22.23 Å³ per atom, 4.25 g/cm³", "Neighbours: Pd has 4 S (2 at 2.42 and 2 at 2.43 Å) [PdS₄ square, angles 87 to 93°]. S has 1 S at 2.15 Å and 2 Pd at 2.42 and 2.43 Å.", "The strongest bonds, judged by their lengths, form layers, and the shortest contact between those is Pd–S at 3.53 Å.", "Formation energy: −0.303 eV per atom, from fcc Pd (space group Fm-3m, ferromagnetic in vdW-DF2, unlike the real metal) and orthorhombic S₈ (space group Fddd).", "Magnetism: no moments survive from a start with parallel spins.", "Band gap (vdW-DF2): 0.18 eV, indirect, from Γ to a point near k = (0.4, 0.45, 0). The least direct gap is 0.90 eV, at a point near k = (0.33, 0.4, 0). Here k is in the reciprocal axes of the conventional cell."]}, "run_times": {"this_calculation": ["VASP, vdW-DF2 single point, 2 runs (12 atoms): 80 s (24 k-points, spin-polarised, light settings) and 87 s (128 k-points) on 16 vCPUs.", "The learned potential PET-OMat, finite-difference Hessian to precondition DFT's relaxation, 2 runs (12 atoms): 10 to 11 s each on 4 vCPUs (AMD EPYC).", "VASP, vdW-DF2 relaxation, 2 runs (12 atoms): 2.9 min (90 k-points, 3 steps) and 3.4 min (36 k-points, 5 steps) on 16 vCPUs (AMD EPYC).", "VASP, vdW-DF2 single point with band energies (12 atoms, 90 k-points, bands at 155 k-points): 4.5 min on 16 vCPUs (AMD EPYC).", "Together these used 3.6 vCPU-hours."]}}